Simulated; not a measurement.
{"formula": "C9H14ClNO4S2", "space_group": "P-1", "property": "relaxed structure and formation energy", "method": {"name": "r²SCAN+rVV10", "program": "dft", "known_error": "On molecular and organic crystals with hydrogen in our tests, none with a Hubbard U, it put 14 formation energies 0.1 eV per atom below their measured enthalpies, and made volumes 5% too small, on average. Its competing phases and elements may have used any of our builds. Put on one zero, their energies agreed within 0.13 meV per atom in nine of ten, but about one magnetic run in fifty ended in another state."}, "notes": ["The hull is built from a list of measured and predicted phases of these elements, in the same method. Most of those were relaxed by a learned potential and then loosely by DFT, which in a few left the potential's cell as it was.", "The formation energy leaves out zero-point energy, which matters with so much hydrogen, and in our tests those of compounds rich in N–H bonds lay 0.06 to 0.19 eV per atom below their measured enthalpies.", "The cohesive energy is relative to free atoms, and not to free molecules.", "An organic compound can lie far above the hull and still keep, since its bonds change only over high barriers.", "The groups are judged by their atoms' distances, and leave out bonds to metals.", "A label such as C1 counts that element's sites, in the structure's order.", "The formation energy is relative to graphite, H₂ molecules, O₂ molecules, N₂ molecules, orthorhombic S₈ and Cl₂ molecules.", "Our list of phases has no other structure of this formula, so none was compared.", "In a crystal of molecules, the gap in r²SCAN+rVV10 was typically 35 to 45% narrower than by G₀W₀ in our tests."], "structure": {"cell": {"a": 5.873, "b": 9.291, "c": 11.677, "alpha": 70.92, "beta": 90.66, "gamma": 80.34}, "sites": [["C", "2i", 0.0041, 0.2485, 0.3645], ["C", "2i", 0.0478, 0.3732, 0.4117], ["C", "2i", 0.0823, 0.9888, 0.7223], ["C", "2i", 0.1059, 0.0843, 0.2413], ["C", "2i", 0.1481, 0.2008, 0.2841], ["C", "2i", 0.162, 0.6231, 0.0405], ["C", "2i", 0.1836, 0.8268, 0.6007], ["C", "2i", 0.2274, 0.9438, 0.6425], ["C", "2i", 0.4504, 0.448, 0.8132], ["H", "2i", 0.107, 0.538, 0.6017], ["H", "2i", 0.0639, 0.608, 0.1208], ["H", "2i", 0.0932, 0.3261, 0.5096], ["H", "2i", 0.0559, 0.7022, 0.9607], ["H", "2i", 0.176, 0.0122, 0.0926], ["H", "2i", 0.1872, 0.4286, 0.3673], ["H", "2i", 0.2305, 0.5128, 0.0283], ["H", "2i", 0.2951, 0.2568, 0.2539], ["H", "2i", 0.28, 0.4226, 0.7995], ["H", "2i", 0.3477, 0.1314, 0.1112], ["H", "2i", 0.3904, 0.9438, 0.2038], ["H", "2i", 0.3725, 1.0012, 0.6124], ["H", "2i", 0.4543, 0.5499, 0.2667], ["H", "2i", 0.4392, 0.5551, 0.8341], ["O", "2i", 0.0594, 0.7389, 0.2631], ["O", "2i", 0.1729, 0.0639, 0.9091], ["O", "2i", 0.354, 0.181, 0.7226], ["O", "2i", 0.4562, 0.2858, 0.0472], ["N", "2i", 0.262, 0.0392, 0.158], ["S", "2i", 0.1412, 0.1374, 0.777], ["S", "2i", 0.4005, 0.7115, 0.0616], ["Cl", "2i", 0.3694, 0.7746, 0.5011]], "relaxed_in": "r²SCAN+rVV10", "before_relaxation": {"source": "a measured one from the Crystallography Open Database", "space_group": "P-1", "cell": {"a": 6.039, "b": 9.444, "c": 11.804, "alpha": 71.08, "beta": 89.47, "gamma": 81.21}, "sites": [["C", "2i", 0.0116, 0.2431, 0.3666], ["C", "2i", 0.0619, 0.365, 0.414], ["C", "2i", 0.087, 0.9847, 0.7233], ["C", "2i", 0.1, 0.0859, 0.24], ["C", "2i", 0.1475, 0.1974, 0.2844], ["C", "2i", 0.1739, 0.6307, 0.0356], ["C", "2i", 0.1746, 0.8293, 0.5985], ["C", "2i", 0.2245, 0.9421, 0.6413], ["C", "2i", 0.471, 0.4422, 0.8089], ["H", "2i", 0.0593, 0.5482, 0.6118], ["H", "2i", 0.0714, 0.6204, 0.1017], ["H", "2i", 0.0742, 0.3255, 0.5018], ["H", "2i", 0.0947, 0.6967, 0.9606], ["H", "2i", 0.171, 0.024, 0.0944], ["H", "2i", 0.2036, 0.3971, 0.383], ["H", "2i", 0.2276, 0.5306, 0.0288], ["H", "2i", 0.276, 0.2439, 0.2583], ["H", "2i", 0.3211, 0.4263, 0.7898], ["H", "2i", 0.325, 0.127, 0.1096], ["H", "2i", 0.341, 0.971, 0.19], ["H", "2i", 0.3519, 0.9896, 0.6147], ["H", "2i", 0.4346, 0.5521, 0.2599], ["H", "2i", 0.4595, 0.5371, 0.8272], ["O", "2i", 0.0259, 0.7489, 0.2573], ["O", "2i", 0.1743, 0.051, 0.9104], ["O", "2i", 0.3698, 0.1615, 0.7308], ["O", "2i", 0.4378, 0.2902, 0.0378], ["N", "2i", 0.2485, 0.0448, 0.153], ["S", "2i", 0.1564, 0.1255, 0.7814], ["S", "2i", 0.4071, 0.7118, 0.0644], ["Cl", "2i", 0.3533, 0.7803, 0.4959]]}}, "values": {"formation_energy_eV_per_atom": -0.36, "energy_above_hull_meV_per_atom": 210, "cohesive_energy_eV_per_atom": 4.42, "band_gap_eV": 3.79, "gap_is_direct": false, "least_direct_gap_eV": 3.89, "density_g_per_cm3": 1.68, "volume_Å3_per_atom": 9.55, "magnetic_order": "none", "covalent_groups_of_non_metals_per_formula_unit": {"C7H8ClNO3S": 1, "C2H6OS": 1}, "dimensions_of_bonding": 0, "is_polar": false, "nearest_neighbours_Å": {"H–N": 1.03, "C–H": 1.08, "C–C": 1.39, "O–S": 1.45, "C–Cl": 1.73}, "neighbours": {"C1": "3 C (2 at 1.40 and 1 at 1.49 Å)", "C2": "3 H at 1.09 Å and 1 C at 1.49 Å", "C3": "2 C at 1.39 Å (119° apart) and 1 S at 1.78 Å", "C4": "2 C at 1.39 Å and 1 N at 1.46 Å", "C5 and C8": "1 H at 1.08 to 1.09 Å and 2 C at 1.39 to 1.40 Å (C–C–C 120 to 121°)", "C6 and C9": "3 H at 1.09 Å and 1 S at 1.79 Å", "C7": "2 C at 1.39 and 1.40 Å (122° apart) and 1 Cl at 1.73 Å", "H1, H2, H3, H4, H6, H7, H8, H9, H12, H13 and H14": "1 C at 1.08 to 1.09 Å", "H5": "1 N at 1.03 Å, facing 1 O at 2.04 Å (N–H···O 137°)", "H10": "1 N at 1.06 Å, facing 1 O at 1.62 Å (N–H···O 173°)", "H11": "1 N at 1.05 Å, facing 1 O at 1.75 Å (N–H···O 166°)", "O1, O2, O3 and O4": "1 S at 1.45 to 1.53 Å", "N": "3 H (1 at 1.03, 1 at 1.05 and 1 at 1.06 Å) and 1 C at 1.46 Å", "S1": "3 O (1 at 1.45, 1 at 1.46 and 1 at 1.47 Å) and 1 C at 1.78 Å", "S2": "1 O at 1.53 Å and 2 C at 1.79 Å", "Cl": "1 C at 1.73 Å"}, "lowest_mixture_of_other_formulas": [{"formula": "H2O", "space_group": "R-3", "share_of_atoms": 0.387, "formation_energy_eV_per_atom": -1.067, "structure_is_from": "the Materials Project"}, {"formula": "C", "share_of_atoms": 0.274}, {"formula": "NH4Cl", "space_group": "P-43m", "share_of_atoms": 0.194, "formation_energy_eV_per_atom": -0.706, "structure_is_from": "the Materials Project"}, {"formula": "CH4", "space_group": "I-43m", "share_of_atoms": 0.081, "formation_energy_eV_per_atom": -0.258, "structure_is_from": "the Materials Project"}, {"formula": "S", "share_of_atoms": 0.065}], "energy_above_that_mixture_meV_per_atom": 210}, "measured": ["Measured at 167 K: a = 6.039 Å, b = 9.444 Å, c = 11.804 Å, α = 71.08°, β = 89.47° and γ = 81.21° (Acta Crystallographica C, 2012; COD 2018402). The relaxed volume is 5.8% smaller. In the measured cell, the relaxed fractional coordinates put every atom but H within 0.22 Å of its measured place, and every H within 0.37 Å. A measured place of H is often rough, above all where it was found with X-rays, which hardly see H and put it too near the atom that it is bonded to."], "notes_on_the_results": {"notes": ["DFT reaches this structure both by itself and after a learned potential has taken the relaxation's first steps. No distortion of lower symmetry was looked for, except any that an order of spins or orbitals brings, so the crystal may be unstable against one.", "Its volume ends 6% smaller than in the measured structure from which it began. The calculation leaves out thermal and zero-point expansion.", "The strongest bonds, judged by their lengths, form separate C₇H₈O₃NSCl and C₂H₆OS groups, and the shortest contact between those is H–O at 1.62 Å. Between atoms other than H it is O–N at 2.68 Å.", "No moments survive from a start with parallel spins.", "The band gap is indirect, from the zone-boundary point k = (0, 0.5, 0.5) to the zone-boundary point k = (0.5, 0, −0.5). The least direct gap lies at the zone-boundary point k = (0.5, 0, −0.5). Here k is in the reciprocal axes of the conventional cell."]}, "run_times": {"relaxation_and_ground_state": ["The learned potential PET-MAD, first guess at the structure, which DFT may not use (62 atoms): 44 s on 4 vCPUs (Intel Xeon).", "r²SCAN+rVV10 single point, 2 runs (62 atoms, spin-polarised): 26 s (24 k-points) and 29 s (16 k-points) on 16 vCPUs (Intel Xeon).", "r²SCAN+rVV10 relaxation, 4 runs (62 atoms): from 14 s (72 k-points, 2 steps) to 63 s (16 k-points, 16 steps) on 16 vCPUs, summing to 2.4 min.", "r²SCAN+rVV10 single point with band energies, 2 runs (62 atoms, 24 k-points): 10 s (bands at 46 k-points) and 54 s (bands at 81 k-points) on 16 vCPUs.", "Together these used 73 vCPU-minutes."]}}